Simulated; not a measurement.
{"formula": "Au(O2)F", "space_group": "C222_1", "property": "band gap", "method": {"name": "HSE06, without phonons or spin–orbit coupling, but for the values that name the coupling", "program": "dft", "known_error": "In our one test on a compound with trivalent Cu, Ag or Au, the mixed-valent AgO, HSE06's gap was a few tenths of an eV narrower than the measured one, though it often overstates other metals' gaps between d levels."}, "notes": ["HSE06's band edges were sought on its k-mesh, at points where the ground state's bands lie at or near their edges, and where its own levels pointed to a narrower gap. So a place that symmetry doesn't fix is usually taken from those bands, and is only rough.", "The change that spin–orbit coupling makes to the gap is from HSE06 made self-consistent with it.", "Coordinates of k are in the reciprocal axes of the conventional cell."], "structure": {"cell": {"a": 6.755, "b": 7.639, "c": 4.172}, "sites": [["Au", "4a", 0.2246, 0, 0], ["O", "8c", 0.0952, 0.3643, 0.7847], ["F", "4b", 0, 0.1277, 0.25]], "relaxed_in": "r²SCAN+rVV10", "starting_structure": "a calculated one from the Open Quantum Materials Database"}, "values": {"band_gap_eV": 1.87, "gap_type": "indirect", "valence_top_at": "zone-boundary point k = (0, 1, 0)", "conduction_bottom_at": "near k = (0.19, 0.01, 0)", "least_direct_gap_eV": 2.25, "least_direct_gap_at": "near k = (0.27, 0.02, 0)", "band_gap_with_spin_orbit_eV": 1.82, "least_direct_gap_with_spin_orbit_eV": 2.17}, "ground_state": {"method": "r²SCAN+rVV10", "program": "dft", "energy_above_hull_meV_per_atom": 145, "band_gap_eV": 1.01, "band_gap_with_spin_orbit_eV": 0.95, "magnetic_order": "none"}, "notes_on_the_results": {"notes": ["In hindsight, the test on AgO probably shows no error of HSE06's.", "The remaining notes are on the crystal's structure and ground state.", "The crystal's relaxation began in space group P2_1 with 8 atoms in the primitive cell, and ended within 0.03 Å of the higher symmetry of space group C222_1."]}, "run_times": {"this_property": ["HSE06 single point with band energies, 2 runs (8 atoms): 7 s (36 k-points, bands at 3 k-points) and 18 s (128 k-points, bands at 2 k-points) on 16 vCPUs (AMD EPYC).", "HSE06+SOC single point with band energies (8 atoms, 36 k-points, bands at 3 k-points): 44 s on 16 vCPUs (AMD EPYC).", "Together these used 18 vCPU-minutes."]}}